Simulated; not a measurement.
{"formula": "Fe2CoGa", "space_group": "F-43m", "property": "relaxed structure and ground state", "method": {"name": "HSEsol", "program": "dft", "in_general": "The crystal is relaxed with density functional theory in a plane-wave PAW code, using HSEsol, a hybrid of PBEsol with a quarter of exact exchange at short range, with spin. DFT starts from a learned potential's guess (PET-MAD or PET-OMat) where that lies near the starting structure, and from the starting structure too where the guess goes far. A few collinear magnetic orders are tried wherever a moment survives, and the relaxation keeps the starting symmetry unless such an order lowers it. All this is at 0 K, for perfectly ordered crystals, without zero-point energy, spin–orbit coupling, a Hubbard U or long-range dispersion forces. Here r²SCAN relaxes each crystal first and searches its magnetic orders. HSEsol then relaxes it again on a coarser k-mesh, and its energy is corrected to the usual mesh by the change that r²SCAN shows between the two. In HSE06, where we tested it, that leaves an error of about 2 meV per atom in an insulator, and up to 20 in a metal. Where both functionals give a crystal no moments and a gap of over 0.15 eV, and r²SCAN shows that the coarser mesh displaces its structure, that is corrected in the same way.", "caveats": ["In a magnetic alloy or element, HSEsol has several states of the d orbitals, and one of lower symmetry may lie below this one. In our tests in HSE06 one did in four of eight such metals, by 0.04 to 0.21 eV per atom. Opposed spins can themselves lower the symmetry and reach such a state, so the difference between the two orders may be off by as much.", "The hcp Co that was compared keeps the crystal's symmetry. In our tests in HSE06, a state of its d orbitals with lower symmetry lay up to 0.11 eV per atom below that, though still above fcc Co.", "HSEsol keeps HSE06's screening length, which HSE06's authors chose partly by its agreement with 13 solids' measured band gaps."]}, "notes": ["In a magnetic alloy or element, HSEsol has several states of the d orbitals, and one of lower symmetry may lie below this one. In our tests in HSE06 one did in four of eight such metals, by 0.04 to 0.21 eV per atom. Opposed spins can themselves lower the symmetry and reach such a state, so the difference between the two orders may be off by as much.", "HSEsol began from r²SCAN's result, and ran on a coarser k-mesh. Its energy is corrected to the usual mesh by the change that r²SCAN shows between the two, which in a metal leaves it uncertain by 5 to 20 meV per atom.", "The hcp Co that was compared keeps the crystal's symmetry. In our tests in HSE06, a state of its d orbitals with lower symmetry lay up to 0.11 eV per atom below that, though still above fcc Co."], "values": {"volume_Å3_per_atom": 11.86, "density_g_per_cm3": 8.41, "formation_energy_eV_per_atom": -0.1, "band_gap_eV": 0.0, "magnetic_order": "ferromagnetic", "net_spin_moment_μB_per_formula_unit": 7.14, "largest_atomic_spin_moment_μB": 3.02}, "structure": {"cell": {"a": 5.746}, "sites": [["Fe", "4a", 0, 0, 0], ["Fe", "4c", 0.25, 0.25, 0.25], ["Co", "4b", 0.5, 0.5, 0.5], ["Ga", "4d", 0.75, 0.75, 0.75]], "relaxed_in": "HSEsol", "starting_structure": "a calculated one from the Materials Project", "before_relaxation": {"space_group": "F-43m", "cell": {"a": 5.711}, "sites": [["Fe", "4a", 0, 0, 0], ["Fe", "4c", 0.25, 0.25, 0.25], ["Co", "4b", 0.5, 0.5, 0.5], ["Ga", "4d", 0.75, 0.75, 0.75]]}}, "notes_on_the_results": {"notes": ["Relaxed Fe₂CoGa: space group F-43m, 4 atoms in the primitive cell, 11.86 Å³ per atom, 8.41 g/cm³", "Neighbours: Fe1 has 4 Fe at 2.49 Å, 4 Ga at 2.49 Å and 6 Co at 2.87 Å. Fe2 has 4 Fe at 2.49 Å, 4 Co at 2.49 Å and 6 Ga at 2.87 Å. Co has 10 Fe (4 at 2.49 and 6 at 2.87 Å) and 4 Ga at 2.49 Å. Ga has 10 Fe (4 at 2.49 and 6 at 2.87 Å) and 4 Co at 2.49 Å.", "Formation energy: −0.100 eV per atom, from ferromagnetic bcc Fe (space group Im-3m), ferromagnetic fcc Co (space group Fm-3m; HSEsol puts this form 172 meV per atom lower than hcp Co) and α-Ga (space group Cmce).", "Magnetism: ferromagnetic, with a net moment of 7.14 μB per formula unit (μ₀M = 1.755 T). The moments within atomic spheres, whose radii are about 0.4 of each atom's shortest bond and so grow with it, are Fe1 2.90, Fe2 3.02, Co 1.78, Ga −0.11 μB. r²SCAN searched the magnetic orders from 12 collinear starts, and its best with opposed spins was then relaxed in HSEsol too. In HSEsol that lies 31 meV per Fe or Co atom above parallel spins, give or take 27 on these k-meshes. In r²SCAN itself, the best order with opposed spins lies 104 meV per Fe or Co atom above parallel spins.", "r²SCAN had relaxed the crystal to 11.75 Å³ per atom.", "Band gap (HSEsol): none, so it is a metal."]}, "run_times": {"this_calculation": ["The learned potential PET-OMat, first guess at the structure, which DFT may not use (4 atoms): 11 s on 4 vCPUs (AMD EPYC).", "r²SCAN single point, 12 runs: from 4 s (4 atoms, 6×6×6 k-mesh, spin-polarised) to 30 s (8 atoms, 864 k-points, spin-polarised) on 4 vCPUs, summing to 3.1 min.", "r²SCAN single point, 2 runs (16 atoms, spin-polarised): 14 s (216 k-points, light settings) and 22 s (432 k-points) on 16 vCPUs (AMD EPYC).", "r²SCAN relaxation (4 atoms, 9×9×9 k-mesh, spin-polarised, 6 steps): 12 s on 4 vCPUs (Intel Xeon 6975P-C).", "r²SCAN relaxation, 5 runs (spin-polarised): from 9 s (8 atoms, 500 k-points, 5 steps) to 50 s (16 atoms, 210 k-points, 7 steps) on 16 vCPUs, summing to 1.7 min.", "r²SCAN single point, 6 runs (spin-polarised, light settings): from 23 s to 2.5 min (both of those: 8 atoms, 432 k-points) on 4 vCPUs (Intel Xeon), summing to 7.6 min.", "HSEsol single point, 6 runs (spin-polarised): from 64 s (4 atoms, 8×8×8 k-mesh) to 3.9 min (8 atoms, 256 k-points) on 16 vCPUs, summing to 13 min.", "HSEsol relaxation, 2 runs (spin-polarised): 2.6 min (4 atoms, 8×8×8 k-mesh, 4 steps) and 15 min (8 atoms, 256 k-points, 7 steps) on 16 vCPUs (AMD EPYC).", "Together these used 9.6 vCPU-hours."]}}